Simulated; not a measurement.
{"formula": "Sc2ZrIn", "space_group": "P4/mmm", "property": "magnetic moments under pressure", "method": {"name": "r²SCAN, from cells of slightly less and more volume with the shape and atoms relaxed, at 0 K", "program": "dft", "known_error": "In our tests of r²SCAN on three strongly magnetic metals, the net moment's fall with pressure was within 12% of the measured one in two of them, but three times too small in YFe₂, and in 29 crystals whose d ln m/d ln V was 1 or more, another meta-GGA found no magnetic order in half, and typically differed by a factor of two in the rest."}, "notes": ["The remaining notes are on the crystal's structure and ground state.", "r²SCAN can give a metal moments that are too large, or that the real one lacks, and can choose the wrong order."], "structure": {"cell": {"a": 4.509, "c": 4.522}, "sites": [["Sc", "2e", 0, 0.5, 0.5], ["Zr", "1a", 0, 0, 0], ["In", "1c", 0.5, 0.5, 0]], "relaxed_in": "r²SCAN", "starting_structure": "a calculated one from the Alexandria database"}, "values": {"log_moment_slope_with_log_volume": 0.75, "hydrostatic_bulk_modulus_GPa": 74.4}, "ground_state": {"method": "r²SCAN", "program": "dft", "energy_above_hull_meV_per_atom": 44, "magnetic_order": "ferromagnetic"}, "notes_on_the_results": {"notes": ["With 2% less and more volume (steps of 0.02 in ln V), and the shape and atoms relaxed, in the same magnetic order, the pressure changes by +1.54 and −1.43 GPa, which is a bulk modulus of 74.4 GPa. Each 1% of volume changes a by 0.34% and c by 0.32%.", "The integral of the spin density's size, which is 0.64 μB per atom, changes by −1.59% when squeezed and by +1.43% when stretched, so d ln m/d ln V is 0.75. The net moment changes by −0.035 and +0.031 μB per formula unit."]}, "run_times": {"this_property": ["r²SCAN relaxation in a fixed cell, 5 runs (4 atoms, 2,304 k-points, spin-polarised, 1 step): 8 to 16 s each on 16 vCPUs, summing to 67 s."]}}